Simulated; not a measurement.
{"formula": "La2Pd9Sb3", "space_group": "Cmcm", "property": "plasma frequency and Fermi velocity", "method": {"name": "r²SCAN", "program": "The DFT code and BoltzTraP2 26.3.1", "known_error": "In our tests on 28 metals, its plasma frequencies missed the measured ones by 13% in the median and were mostly too high, most of all in the magnets Fe and FeSn, at 1.7 and 2.6 times the measured."}, "notes": ["BoltzTraP2 interpolated the bands from 1278 irreducible k-points. The sums over the Fermi surface are at 300 K, without spin–orbit coupling. The plasma frequency is Drude's, unscreened. All electrons are taken to have one mean free path λ, which isn't calculated. Correlations that make electrons heavier are left out."], "structure": {"cell": {"a": 13.918, "b": 8.123, "c": 9.419}, "sites": [["La", "8g", 0.1548, 0.1735, 0.25], ["Pd", "4c", 0, 0.8542, 0.25], ["Pd", "8f", 0, 0.3333, 0.0247], ["Pd", "8g", 0.0975, 0.5413, 0.25], ["Pd", "16h", 0.1703, 0.1724, 0.5842], ["Sb", "4a", 0, 0, 0], ["Sb", "8e", 0.323, 0, 0]], "relaxed_in": "r²SCAN", "starting_structure": "a calculated one from the Alexandria database"}, "values": {"plasma_frequency_eV": 2.88, "rms_fermi_velocity_1e5_m_per_s": 3.69, "resistivity_times_mean_free_path_1e-16_ohm_m2": 23.0, "lowest_plasma_frequency_eV": 2.67, "highest_plasma_frequency_eV": 3.1, "resistivity_times_mean_free_path_along_best_axis_1e-16_ohm_m2": 20.9, "resistivity_times_mean_free_path_along_worst_axis_1e-16_ohm_m2": 25.1}, "ground_state": {"method": "r²SCAN", "program": "dft", "energy_above_hull_meV_per_atom": 0, "magnetic_order": "none"}, "notes_on_the_results": {"notes": ["The plasma frequency is 3.10 eV along b, 2.84 along c and 2.67 along a, with a root mean square of 2.88. On their own k-mesh, these sums have 0.44 states per eV and atom at the Fermi level.", "The resistivity times λ is 20.9 × 10⁻¹⁶ Ω m² along b, 23.5 along c and 25.1 along a, with a harmonic mean of 23.0."]}, "run_times": {"this_property": ["r²SCAN single point with band energies, 12 runs (28 atoms, 96 k-points): from 49 s (bands at 76 k-points) to 4.3 min (bands at 320 k-points) on 16 vCPUs, summing to 29 min.", "BoltzTraP2, band interpolation and Boltzmann transport, 5 runs (28 atoms, 10 bands): from 2 s (36 irreducible k-points) to 13 s (1,278 irreducible k-points) on 4 vCPUs (AMD EPYC), summing to 24 s.", "Together these used 7.7 vCPU-hours."]}}